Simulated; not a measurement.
{"formula": "ZrRuIrAl", "space_group": "F-43m", "property": "elastic stiffness", "method": {"name": "r²SCAN, from the stresses under strains of about 1% with the atoms relaxed, at 0 K", "program": "dft", "known_error": "In our tests of r²SCAN on semiconductors and insulators without moments, the bulk modulus was typically 6% from the measured one (167 crystals), and the shear modulus 4%, mostly too high (57). The strained cells have tetrahedra with Blöchl's correction."}, "notes": ["The constants are the independent ones, in Voigt's notation.", "The first three moduli are a polycrystal's, as Hill's means of Reuss's and Voigt's bounds, and they give the sound speeds and the Debye temperature. The hydrostatic bulk modulus is a single crystal's, in the limit of zero pressure. The minimum conductivity is Cahill's estimate of what vibrations alone would carry in the same solid fully disordered, at high temperature, and isn't the crystal's.", "An elastically stable crystal can still have unstable vibrations.", "The values leave out spin–orbit coupling.", "The remaining notes are on the crystal's structure and ground state.", "In an intermetallic compound, boride, carbide or silicide of a transition metal, the gap in r²SCAN can be too wide as well as too narrow."], "structure": {"cell": {"a": 6.282}, "sites": [["Zr", "4a", 0, 0, 0], ["Ru", "4c", 0.25, 0.25, 0.25], ["Ir", "4d", 0.75, 0.75, 0.75], ["Al", "4b", 0.5, 0.5, 0.5]], "relaxed_in": "r²SCAN", "starting_structure": "a calculated one from the Open Quantum Materials Database"}, "values": {"bulk_modulus_GPa": 221, "shear_modulus_GPa": 120, "young_modulus_GPa": 304, "poisson_ratio": 0.27, "elastically_stable": true, "elastic_constants_GPa": {"C11": 390, "C12": 136, "C44": 115}, "density_g_per_cm3": 11.0, "hydrostatic_bulk_modulus_GPa": 221, "bulk_modulus_bounds_GPa": [221, 221], "shear_modulus_bounds_GPa": [120, 120], "universal_anisotropy_index": 0.01, "bulk_over_shear_modulus": 1.84, "young_moduli_along_x_y_z_GPa": [319, 319, 319], "linear_compressibilities_along_x_y_z_per_TPa": [1.51, 1.51, 1.51], "longitudinal_sound_speed_km_per_s": 5.87, "transverse_sound_speed_km_per_s": 3.3, "mean_sound_speed_km_per_s": 3.67, "debye_temperature_K": 438, "minimum_lattice_thermal_conductivity_W_per_m_K": 1.1}, "ground_state": {"method": "r²SCAN", "program": "dft", "energy_above_hull_meV_per_atom": 0, "magnetic_order": "none"}, "run_times": {"this_property": ["r²SCAN relaxation in a fixed cell for the elastic constants, 2 runs (4 atoms, 17×17×17 k-mesh, 4 steps): 14 to 15 s each on 16 vCPUs (AMD EPYC)."]}}